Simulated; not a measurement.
{"formula": "MnScInS3", "space_group": "Cmcm", "property": "effective masses", "method": {"name": "r²SCAN without spin–orbit coupling or phonons, as the bare bands' conductivity masses, averaged over each edge's carriers at 300 K", "program": "The DFT code and BoltzTraP2 26.3.1", "known_error": "We have no test on magnets, whose masses depend strongly on the functional."}, "notes": ["A carrier's mass is the harmonic mean over directions.", "The distance to the next band is the least at one k-point, among the states within 0.1 eV of the edge.", "The masses are averaged over magnetic domains.", "Spin–orbit coupling on its heavy atoms can change the masses markedly.", "The moments are held in their order, which a real crystal may have lost at 300 K. Another order, even of nearly the same energy, can halve or double a heavy mass.", "The remaining notes are on the crystal's structure and ground state.", "r²SCAN can choose the wrong magnetic order, or give one to a crystal that really has none."], "caution": "The crystal's structure or ground state is in some doubt; see the notes after the results.", "structure": {"cell": {"a": 3.764, "b": 13.744, "c": 10.255}, "sites": [["Mn", "4c", 0, 0.4275, 0.25], ["Sc", "4a", 0, 0, 0], ["In", "4c", 0, 0.7163, 0.25], ["S", "4c", 0, 0.0414, 0.25], ["S", "8f", 0, 0.373, 0.0347]], "relaxed_in": "r²SCAN", "starting_structure": "a calculated one from the Alexandria database"}, "values": {"electron_mass_mₑ": 1.3, "electron_masses_by_direction_mₑ": {"along a": 0.94, "along c": 1.4, "along b": 2.0}, "electron_density_of_states_mass_mₑ": 2.3, "effective_density_of_conduction_states_at_300_K_per_cm3": 9e+19, "distance_to_the_next_conduction_band_of_its_spin_eV": 0.0, "hole_mass_mₑ": 0.62, "hole_masses_by_direction_mₑ": {"along c": 0.48, "along a": 0.71, "along b": 0.74}, "hole_density_of_states_mass_mₑ": 0.79, "effective_density_of_valence_states_at_300_K_per_cm3": 1.7e+19, "distance_to_the_next_valence_band_of_its_spin_eV": 0.52}, "ground_state": {"method": "r²SCAN", "program": "dft", "energy_above_hull_meV_per_atom": 93, "magnetic_order": "antiferromagnetic"}, "notes_on_the_results": {"notes": ["The magnetic cell is twice as large as the crystal's primitive cell. That folds the bands, so the next band can be the same one, brought from another wavevector.", "The remaining notes are on the crystal's structure and ground state.", "Without a U, the gap in r²SCAN of a compound with moments on an open d shell can be several times too narrow."]}, "run_times": {"this_property": ["r²SCAN single point with band energies, 7 runs (24 atoms, 90 k-points, spin-polarised): from 33 s (bands at 1 k-point) to 2.1 min (bands at 320 k-points) on 16 vCPUs (AMD EPYC), summing to 9.2 min.", "BoltzTraP2, band interpolation and Boltzmann transport (24 atoms, 14 bands, 688 irreducible k-points): 20 s on 4 vCPUs (AMD EPYC).", "Together these used 2.5 vCPU-hours."]}}